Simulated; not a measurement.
{"formula": "Tl2Rh2SnO6", "space_group": "C2/m", "property": "relaxed structure and formation energy", "method": {"name": "r²SCAN", "program": "our DFT code", "known_error": "On oxides and halides in our tests, it missed measured formation enthalpies by 0.07 eV per atom and volumes by 1% on average. Its competing phases and elements may have used any of our builds. Put on one zero, their energies agreed within 0.13 meV per atom in nine of ten, but about one magnetic run in fifty ended in another state."}, "notes": ["A learned potential took the relaxation's first steps, and DFT finished it. No distortion of lower symmetry was looked for, except any that an order of spins or orbitals brings, so the crystal may be unstable against one.", "The values with spin–orbit coupling rest on a further run, with no atom moved. All the others leave it out. In our tests on six compounds, our DFT code and VASP differed by 0.01 eV per atom on average in the coupling's effect on the formation energy.", "The hull is built from a list of measured and predicted phases of these elements, in the same method. Most of those were relaxed by a learned potential and then loosely by DFT, which in a few left the potential's cell as it was.", "In our tests the cohesive energies of 22 transition metals missed by 0.4 eV per atom on average, and a compound carries its elements' errors in proportion.", "Without spin–orbit coupling, which lowers free atoms of Tl, Pb, Bi and Po, the cohesive energy is too high.", "A label such as O1 counts that element's sites, in the structure's order.", "The formation energy is relative to hcp Tl, fcc Rh, grey Sn and O₂ molecules.", "Our list of phases has no other structure of this formula, so none was compared."], "caution": "Some of these results are doubtful; see the notes after them.", "values": {"formation_energy_eV_per_atom": -1.097, "energy_above_hull_meV_per_atom": 18, "cohesive_energy_eV_per_atom": 4.31, "band_gap_eV": 0.82, "gap_is_direct": false, "least_direct_gap_eV": 1.01, "density_g_per_cm3": 8.39, "volume_Å3_per_atom": 14.93, "magnetic_order": "none", "formation_energy_with_spin_orbit_eV_per_atom": -1.068, "band_gap_with_spin_orbit_eV": 0.72, "least_direct_gap_with_spin_orbit_eV": 0.9, "dimensions_of_bonding": 3, "is_polar": false, "nearest_neighbours_Å": {"Rh–O": 2.07, "Sn–O": 2.1, "Tl–O": 2.77}, "neighbours": {"Tl": "6 O (2 at 2.77, 2 at 2.83 and 2 at 2.92 Å) and 3 Tl (2 at 3.11 and 1 at 3.22 Å)", "Rh": "6 O at 2.07 Å [RhO₆ octahedron, angles 81 to 98°]", "Sn": "6 O at 2.10 Å [SnO₆ octahedron, angles 81 to 99°]", "O1": "2 Rh at 2.07 Å, 1 Sn at 2.10 Å and 2 Tl at 2.83 Å", "O2": "2 Rh at 2.07 Å, 1 Sn at 2.10 Å and 2 Tl at 2.77 and 2.92 Å"}, "shortest_distances_of_other_pairs_Å": {"Rh–Sn": 3.14, "Rh–Rh": 3.14, "Tl–Rh": 3.61, "Tl–Sn": 3.72}, "lowest_mixture_of_other_formulas": [{"formula": "Tl2SnO3", "space_group": "Pnma", "share_of_atoms": 0.465, "formation_energy_eV_per_atom": -1.294, "structure_is_from": "the Materials Project"}, {"formula": "Tl3Rh16O32", "space_group": "P-1", "share_of_atoms": 0.456, "formation_energy_eV_per_atom": -0.96, "structure_is_by_analogy": true}, {"formula": "SnO2", "space_group": "P4_2/mnm", "share_of_atoms": 0.04, "formation_energy_eV_per_atom": -1.869, "structure_is_from": "the Materials Project"}, {"formula": "Rh", "share_of_atoms": 0.039}], "energy_above_that_mixture_meV_per_atom": 18}, "structure": {"cell": {"a": 5.431, "b": 9.469, "c": 6.713, "beta": 107.97}, "sites": [["Tl", "4g", 0, 0.1698, 0], ["Rh", "4h", 0, 0.3336, 0.5], ["Sn", "2c", 0, 0, 0.5], ["O", "4i", 0.2779, 0, 0.3419], ["O", "8j", 0.2282, 0.1691, 0.659]], "relaxed_in": "r²SCAN", "before_relaxation": {"source": "a calculated one from the Alexandria database", "space_group": "C2/m", "cell": {"a": 5.525, "b": 9.628, "c": 6.782, "beta": 108.12}, "sites": [["Tl", "4g", 0, 0.1698, 0], ["Rh", "4h", 0, 0.3336, 0.5], ["Sn", "2c", 0, 0, 0.5], ["O", "4i", 0.2798, 0, 0.3426], ["O", "8j", 0.2292, 0.1703, 0.6588]]}}, "notes_on_the_results": {"notes": ["Through its 6 O, Tl shares edges with 3 Tl, 4 Rh and 2 Sn, and corners with 4 Rh and 2 Sn. Through its 6 O, Rh shares edges with 4 Tl, 3 Rh and 3 Sn, and corners with 4 Tl. Through its 6 O, Sn shares edges with 4 Tl and 6 Rh, and corners with 4 Tl.", "No moments survive from a start with parallel spins.", "The band gap is indirect, from a point near k = (0, 0.64, 0) to a point near k = (0.63, 0, 0). The least direct gap lies at a point near k = (0.65, 0, −0.03). Here k is in the reciprocal axes of the conventional cell.", "In our tests on compounds of Rh, Ir, Pd, Pt or Au with oxygen or a halogen, so narrow a gap in r²SCAN was typically 45 to 65% narrower than HSE06's, which may itself be too wide."]}, "run_times": {"relaxation_and_ground_state": ["The learned potential PET-MAD, first guess at the structure, which DFT may not use (11 atoms): 14 s on 4 vCPUs (AMD EPYC).", "Our DFT code, r²SCAN single point, 3 runs (11 atoms): from 9 s (80 k-points) to 23 s (288 k-points) on 4 vCPUs (Intel Xeon), summing to 46 s.", "Our DFT code, r²SCAN relaxation, 2 runs (11 atoms): 6 s (245 k-points, 2 steps) and 11 s (108 k-points, 7 steps) on 16 vCPUs.", "Our DFT code, r²SCAN single point with band energies (11 atoms, 180 k-points, bands at 229 k-points): 12 s on 16 vCPUs (Intel Xeon).", "Our DFT code, r²SCAN single point with band energies, 2 runs (11 atoms, 180 k-points): 16 s (bands at 21 k-points) and 31 s (bands at 17 k-points) on 4 vCPUs (Intel Xeon).", "Our DFT code, r²SCAN+SOC single point with band energies (11 atoms, 80 k-points, bands at 15 k-points): 13 s on 16 vCPUs (Intel Xeon).", "Together these used 18 vCPU-minutes."]}}